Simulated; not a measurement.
{"formula": "Eu3Sc2O7", "space_group": "Cmc2_1", "property": "relaxed structure and formation energy", "method": {"name": "r²SCAN", "program": "dft", "known_error": "On oxides and halides in our tests, it missed measured formation enthalpies by 0.07 eV per atom and volumes by 1% on average. Its competing phases and elements may have used any of our builds. Put on one zero, their energies agreed within 0.13 meV per atom in nine of ten, but about one magnetic run in fifty ended in another state."}, "notes": ["A learned potential took the relaxation's first steps, and DFT finished it. No distortion of lower symmetry was looked for, except any that an order of spins or orbitals brings, so the crystal may be unstable against one.", "The hull is built from a list of measured and predicted phases of these elements, in the same method. Most of those were relaxed by a learned potential and then loosely by DFT, which in a few left the potential's cell as it was.", "In our tests the cohesive energies of 22 transition metals missed by 0.4 eV per atom on average, and a compound carries its elements' errors in proportion.", "The states at the Fermi level are averaged over about 0.1 eV.", "A label such as Eu1 counts that element's sites, in the structure's order.", "Our list of phases has no other structure of this formula, so none was compared.", "r²SCAN can make the volume of a compound of divalent Eu 5% too small. It also binds trivalent Eu too weakly, by about 0.6 eV for each Eu atom beyond its usual error, in our test against measurement.", "r²SCAN can choose the wrong magnetic order in a metal."], "caution": "Some of these results are doubtful; see the notes after them.", "values": {"formation_energy_eV_per_atom": -3.491, "energy_above_hull_meV_per_atom": 0, "cohesive_energy_eV_per_atom": 6.36, "band_gap_eV": 0.0, "states_at_fermi_level_per_eV_per_atom": 0.98, "unenhanced_sommerfeld_coefficient_mJ_per_K2_per_mol_of_atoms": 2.3, "density_g_per_cm3": 6.68, "volume_Å3_per_atom": 13.62, "magnetic_order": "ferrimagnetic", "kind_of_order_is_decided_in_this_method": false, "net_moment_μB_per_formula_unit": 6.27, "dimensions_of_bonding": 3, "is_polar": true, "nearest_neighbours_Å": {"Sc–O": 2.06, "Eu–O": 2.3}, "neighbours": {"Eu1": "8 O at 2.36 to 2.85 Å [2 more O at 3.39 to 3.48 Å]", "Eu2": "6 O at 2.30 to 2.61 Å [3 more O at 3.39 to 3.48 Å]", "Sc": "6 O at 2.06 to 2.20 Å [ScO₆ octahedron, angles 86 to 95°]", "O1": "2 Sc at 2.06 Å (146° apart) and 2 Eu at 2.36 and 2.46 Å", "O2": "2 Sc at 2.10 and 2.14 Å (150° apart) and 3 Eu (1 at 2.40, 1 at 2.53 and 1 at 2.72 Å)", "O3": "2 Sc at 2.08 Å (147° apart) and 3 Eu (1 at 2.32, 1 at 2.61 and 1 at 2.85 Å)", "O4": "1 Sc at 2.20 Å and 3 Eu (1 at 2.30, 1 at 2.32 and 1 at 2.42 Å)"}, "shortest_distances_of_other_pairs_Å": {"Eu–Sc": 3.16, "Eu–Eu": 3.76, "Sc–Sc": 3.94}, "lowest_mixture_of_other_formulas": [{"formula": "Eu2ScO4", "space_group": "Pbam", "share_of_atoms": 0.583, "formation_energy_eV_per_atom": -3.441, "structure_is_by_analogy": true}, {"formula": "Eu2O3", "space_group": "Ia-3", "share_of_atoms": 0.208, "formation_energy_eV_per_atom": -3.137}, {"formula": "Sc2O3", "space_group": "Ia-3", "share_of_atoms": 0.208, "formation_energy_eV_per_atom": -3.857, "structure_is_from": "the Materials Project"}], "energy_above_that_mixture_meV_per_atom": -26}, "structure": {"cell": {"a": 19.99, "b": 5.652, "c": 5.785}, "sites": [["Eu", "4a", 0, 0.2371, 0], ["Eu", "8b", 0.1878, 0.2398, 0.103], ["Sc", "8b", 0.0985, 0.2566, 0.5523], ["O", "4a", 0, 0.3564, 0.5903], ["O", "8b", 0.0808, 0.0509, 0.2479], ["O", "8b", 0.1215, 0.4513, 0.8477], ["O", "8b", 0.204, 0.1562, 0.51]], "relaxed_in": "r²SCAN", "before_relaxation": {"source": "a guess, made by putting other elements into another crystal's structure, and relaxing or resizing it with learned potentials", "space_group": "Cmc2_1", "cell": {"a": 19.91, "b": 5.666, "c": 5.814}, "sites": [["Eu", "4a", 0, 0.2363, 0], ["Eu", "8b", 0.1876, 0.2409, 0.1079], ["Sc", "8b", 0.0986, 0.2559, 0.5542], ["O", "4a", 0, 0.3592, 0.594], ["O", "8b", 0.0801, 0.0503, 0.2506], ["O", "8b", 0.1223, 0.452, 0.8482], ["O", "8b", 0.204, 0.1529, 0.5087]]}}, "notes_on_the_results": {"notes": ["Through its 8 O, Eu1 shares faces with 2 Sc, edges with 4 Eu and 4 Sc, and corners with 6 Eu and 2 Sc. Through its 6 O, Eu2 shares a face with 1 Sc, edges with 1 Eu and 2 Sc, and corners with 10 Eu (Eu–O–Eu 108 to 159°) and 2 Sc. Through its 6 O, Sc shares faces with 2 Eu, edges with 4 Eu, and corners with 3 Eu and 5 Sc (Sc–O–Sc 146 to 150°).", "The formation energy is relative to distorted bcc Eu (antiferromagnetic in r²SCAN), hcp Sc (ferromagnetic in r²SCAN, unlike the real metal; the moments lower that metal by about 40 meV per Sc atom) and O₂ molecules.", "The relaxed crystal is itself among the listed phases, one built by analogy.", "Its Eu has a moment of about 6 μB, which marks it as trivalent, or nearly so. The real trivalent ion has no moment in its ground state, since its orbital moment, which is left out here, cancels its spin. r²SCAN also puts its one empty majority-spin 4f level at or just above the Fermi level, which closes any real gap or makes it far too narrow.", "The magnetic order is undecided, since the lowest states are too close to rank with confidence.", "Its Fermi level lies less than 0.1 eV above a gap of about 0.4 eV, with 2 electrons between them for every 24 atoms. r²SCAN puts europium's filled 4f states too high, which often closes a gap, and then makes its magnetic order unreliable. In that functional the crystal's electrons nearly fill whole bands, so the real one may well be a semiconductor."]}, "run_times": {"relaxation_and_ground_state": ["The learned potential PET-OMat, first guess at the structure, which DFT may not use (24 atoms): 13 s on 4 vCPUs (AMD EPYC).", "r²SCAN single point (24 atoms, 36 k-points, spin-polarised): 66 s on 4 vCPUs (Intel Xeon).", "r²SCAN single point, 25 runs (spin-polarised): from 10 s (24 atoms, 72 k-points, light settings) to 2.7 min (48 atoms, 50 k-points, light settings) on 16 vCPUs, summing to 22 min.", "r²SCAN relaxation, 3 runs (spin-polarised, 5 steps): from 40 s (24 atoms, 160 k-points) to 2.3 min (24 atoms, 280 k-points) on 16 vCPUs, summing to 5.2 min.", "r²SCAN single point with band energies, 2 runs (24 atoms, 280 k-points, spin-polarised): 1.9 min (bands at 90 k-points) and 3.4 min (bands at 148 k-points) on 16 vCPUs (Intel Xeon).", "Together these used 8.8 vCPU-hours."]}}